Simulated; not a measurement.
{"formula": "CaSb3", "space_group": "P-1", "property": "Bader charges", "method": {"name": "r²SCAN+rVV10, with Bader's analysis of the density", "program": "our DFT code", "known_error": "In our tests on over 100 crystals, our DFT code's and VASP's mean charges of an element differed by 0.01 e in the median, and by about 0.3 e at most, in perchlorates, where our DFT code's match a calculation with all the electrons."}, "notes": ["Sites are numbered by element in the order of the structure's list, and are given only where an element's atoms differ by 0.05 e or more.", "A Bader charge is not an oxidation state: in a salt it's usually smaller, and in an alloy it also counts how the atoms share the space.", "Our own script averages the atoms' charges, and gives any maximum of the density on a bond between two like atoms of a non-metal or metalloid to those atoms.", "Electrons between the atoms, as in an electride, count as an atom's unless the density has a maximum there.", "The values leave out spin–orbit coupling."], "caution": "The crystal's structure or ground state is in some doubt; see the notes after the results.", "structure": {"cell": {"a": 6.346, "b": 6.401, "c": 6.418, "alpha": 81.65, "beta": 70.11, "gamma": 77.24}, "sites": [["Ca", "2i", 0.1638, 0.1987, 0.0858], ["Sb", "2i", 0.2582, 0.0779, 0.5622], ["Sb", "2i", 0.264, 0.5262, 0.5307], ["Sb", "2i", 0.3067, 0.6666, 0.0788]], "relaxed_in": "r²SCAN+rVV10", "starting_structure": "a calculated one, made by putting other elements into a structure from the Materials Project or the Crystallography Open Database and relaxing it with the learned potential PET-OMat"}, "values": {"mean_charges_e": {"Ca": 1.41, "Sb": -0.47}, "charges_of_unlike_sites_e": {"Sb1": -0.57, "Sb2": -0.16, "Sb3": -0.68}, "mean_basin_volumes_Å3": {"Ca": 15.5, "Sb": 34.6}}, "ground_state": {"method": "r²SCAN+rVV10", "program": "our DFT code", "energy_above_hull_meV_per_atom": 15, "magnetic_order": "none"}, "notes_on_the_results": {"notes": ["The remaining notes are on the crystal's structure and ground state.", "Learned potentials relaxed some other structures of this formula and put them higher, and DFT didn't calculate them, so one may still be lower.", "The ground state's bands, in r²SCAN+rVV10, touch or overlap only slightly, and that functional can close a real gap."]}, "run_times": {"this_property": ["Our DFT code, r²SCAN+rVV10 single point with Bader charges (8 atoms, 420 k-points): 21 s on 16 vCPUs (Intel Xeon)."]}}